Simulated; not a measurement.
{"property": "energy of a planar fault", "host": "AlN", "host_structure": "wurtzite", "fault": "inclusion of four cubically stacked layers on (0 0 0 1)", "series": ["The inclusion of four cubically stacked layers on (0 0 0 1) in wurtzite crystals", "Planar faults in wurtzite AlN"], "definition": "The energy is the excess over the perfect crystal, for each unit of the fault's area. The energy is the whole inclusion's, with both its faces.", "method": "r²SCAN, with plane waves and PAW, in a periodic cell of 44 atoms with no vacuum, and one fault in its 55 Å. The stacking defines the structure, so none was searched for. The atoms and the cell relaxed along the normal, keeping the threefold symmetry. The plane waves faded out smoothly about a cutoff of 510 eV, with Gaussian smearing of 0.01 eV, and energies are taken to zero width. It was relaxed on 9×9×1 k-points, and its energy is on 15×15×1. The DFT code's search for lower electronic states ran on each final structure, and included magnetic ones. HSE06, PBEsol and LDA repeated it as single points on r²SCAN's structures, at 480, 480 and 480 eV. The structures were scaled by 1.002 for PBEsol and 0.994 for LDA, which brings the pure host to that functional's own volume. HSE06 took the coarser mesh, and its energies add r²SCAN's change from that to the finer one. TASK gave band edges alone. There is no spin–orbit coupling, and no vibration or temperature. Neighbours are listed out to 2.30 Å, or to 1.22 times the nearest one's distance if that is more.", "known_errors": "Against measured intrinsic, I2 and single Shockley faults in 20 semiconductors, the median error was 10% (6 mJ/m²) in r²SCAN, 11% in HSE06, 18% in PBEsol and 29% in LDA. r²SCAN missed by a factor of 1.7 to 4.6 in ZnO, where it was low, and in GaN, InN, BeO, ZnS and ZnSe, where it was high. Other stackings' energies weren't checked. Cells half as long again moved 14 faults' energies by 1.2 mJ/m² (0.5%) on average, and at most by 9 (2.5%).", "fault_energy_mJ_per_m2": {"r2SCAN": 423, "HSE06": 464, "PBEsol": 392, "LDA": 403}, "agreement": "The methods agree on the sign. They span 72, or 17% of their mean size.", "band_edges": {"about": "These are one-electron levels of the repeated cell, with no exciton. Each shift is from the perfect crystal's edge, aligned by the atoms' potentials midway between faults, and a narrowing over the gap means that the bands overlap. r²SCAN looked for the edges at the crystal's valleys and along lines of the plane's zone, and the other functionals took its best k-points, which are in the cell's first two reciprocal vectors. A share is a level's within 9 Å of a fault's middle, where 32% of the atoms lie. A level that the fault binds weakly or repels depends on the faults' spacing, and on the field that their steps of potential leave between them. A shift away from the gap comes from the repetition, and a lone fault has none. Against 12 measured falls of an exciton's energy at stacking faults, HSE06's narrowing had a median error of 23% (0.03 eV). It was within 15% for six of seven faults in 4H-SiC and 78% too large for the (4,1) fault, and 31 to 52% too small in GaN, ZnO and GaAs. Other boundaries' levels weren't checked. Cells half as long again moved five narrowings by 0.02 eV (14%) on average, and more than doubled 3C-SiC's, which is polar.", "HSE06": {"perfect_gap_eV": 5.596, "narrowing_eV": 1.106, "last_filled_level": {"shift_eV": 0.181, "share_near_a_fault": 0.43, "k_in_the_plane": [0.05, 0.0]}, "first_empty_level": {"shift_eV": -0.926, "share_near_a_fault": 0.99, "k_in_the_plane": [0.5, 0.0]}}, "r2SCAN": {"perfect_gap_eV": 4.906, "narrowing_eV": 1.033, "last_filled_level": {"shift_eV": 0.189, "share_near_a_fault": 0.44, "k_in_the_plane": [0.05, 0.0]}, "first_empty_level": {"shift_eV": -0.844, "share_near_a_fault": 0.99, "k_in_the_plane": [0.5, 0.0]}}, "TASK": {"perfect_gap_eV": 5.904, "narrowing_eV": 1.342, "last_filled_level": {"shift_eV": 0.226, "share_near_a_fault": 0.45, "k_in_the_plane": [0.05, 0.0]}, "first_empty_level": {"shift_eV": -1.116, "share_near_a_fault": 1.0, "k_in_the_plane": [0.5, 0.0]}}, "agreement_on_the_narrowing": "The methods agree on the sign. They span 0.309, or 27% of their mean size."}, "rise_in_an_electron's_potential_energy_across_the_fault_towards_the_cation_face_eV": {"r2SCAN": -1.146, "HSE06": -1.141, "PBEsol": -1.09, "LDA": -1.112}, "at_the_fault_r2SCAN": {"energy_for_each_cell_of_the_plane_meV": 220.9, "area_of_that_cell_ang2": 8.36, "on_the_coarser_mesh_mJ_per_m2": 423, "expansion_along_the_normal_ang": 0.139, "before_relaxing_mJ_per_m2": 453, "layers_by_cubic_or_hexagonal_stacking": "hhhhhhhhhcccchhhhhhhhh", "nearest_inequivalent_atoms": [{"element": "N", "height_ang": -5.33, "stacking": "hexagonal", "neighbours_ang": "3 Al at 1.890, 1 Al at 1.897", "bader_charge_e": -2.5}, {"element": "Al", "height_ang": -4.73, "stacking": "cubic", "neighbours_ang": "3 N at 1.890, 1 N at 1.909", "bader_charge_e": 2.5}, {"element": "N", "height_ang": -2.82, "stacking": "cubic", "neighbours_ang": "3 Al at 1.894, 1 Al at 1.909", "bader_charge_e": -2.49}, {"element": "Al", "height_ang": -2.22, "stacking": "cubic", "neighbours_ang": "3 N at 1.894, 1 N at 1.909", "bader_charge_e": 2.49}, {"element": "N", "height_ang": -0.31, "stacking": "cubic", "neighbours_ang": "3 Al at 1.894, 1 Al at 1.909", "bader_charge_e": -2.49}, {"element": "Al", "height_ang": 0.3, "stacking": "cubic", "neighbours_ang": "3 N at 1.894, 1 N at 1.909", "bader_charge_e": 2.49}, {"element": "N", "height_ang": 2.21, "stacking": "cubic", "neighbours_ang": "3 Al at 1.894, 1 Al at 1.909", "bader_charge_e": -2.49}, {"element": "Al", "height_ang": 2.81, "stacking": "cubic", "neighbours_ang": "3 N at 1.894, 1 N at 1.909", "bader_charge_e": 2.49}, {"element": "N", "height_ang": 4.72, "stacking": "cubic", "neighbours_ang": "3 Al at 1.894, 1 Al at 1.909", "bader_charge_e": -2.5}, {"element": "Al", "height_ang": 5.33, "stacking": "hexagonal", "neighbours_ang": "4 N at 1.894", "bader_charge_e": 2.5}]}, "perfect_crystal_r2SCAN": {"space_group": "P6_3mc (186)", "unstrained_cell_to_which_the_indices_refer": {"a_ang": 3.107, "b_ang": 3.107, "c_ang": 4.979, "alpha": 90.0, "beta": 90.0, "gamma": 120.0}, "bulk_modulus_at_fixed_shape_and_sites_GPa": 211, "unstrained_gap_eV": 4.91, "atoms": [{"element": "N", "neighbours_ang": "3 Al at 1.888, 1 Al at 1.900", "bader_charge_e": -2.5}, {"element": "Al", "neighbours_ang": "3 N at 1.888, 1 N at 1.900", "bader_charge_e": 2.5}]}, "structure_r2SCAN": {"space_group": "R3m (160)", "cell_ang": [[3.107, 0.0, 0.0], [1.554, 2.691, 0.0], [-1.554, 0.897, 54.907]], "atoms_ang": ["Al 0.000 0.000 -0.066", "N 1.554 2.691 1.831", "Al 1.554 0.897 2.425", "N 1.554 0.897 4.322", "Al 1.554 2.691 4.917", "N 1.554 2.691 6.813", "Al 1.554 0.897 7.408", "N 1.554 0.897 9.305", "Al 1.554 2.691 9.900", "N 1.554 2.691 11.796", "Al 1.554 0.897 12.391", "N 1.554 0.897 14.288", "Al 1.554 2.691 14.883", "N 1.554 2.691 16.779", "Al 1.554 0.897 17.374", "N 1.554 0.897 19.271", "Al 1.554 2.691 19.865", "N 1.554 2.691 21.762", "Al 1.554 0.897 22.357", "N 1.554 0.897 24.267", "Al 3.107 1.794 24.874", "N 3.107 1.794 26.783", "Al 1.554 2.691 27.389", "N 1.554 2.691 29.298", "Al 1.554 0.897 29.905", "N 1.554 0.897 31.813", "Al 0.000 1.794 32.420", "N 0.000 1.794 34.316", "Al 1.554 0.897 34.910", "N 1.554 0.897 36.807", "Al 0.000 1.794 37.401", "N 0.000 1.794 39.298", "Al 1.554 0.897 39.893", "N 1.554 0.897 41.789", "Al 0.000 1.794 42.384", "N 0.000 1.794 44.281", "Al 1.554 0.897 44.876", "N 1.554 0.897 46.772", "Al 0.000 1.794 47.367", "N 0.000 1.794 49.264", "Al 1.554 0.897 49.859", "N 1.554 0.897 51.755", "Al 0.000 1.794 52.350", "N 0.000 1.794 54.247"]}, "run_times": ["r²SCAN relaxation of the perfect crystal, in the DFT code (4 atoms): 10 s on 8 vCPUs (AMD EPYC).", "r²SCAN relaxation of a fault, with single points of it and of the perfect crystal, in the DFT code (44 atoms): 278 s on 16 vCPUs (Intel Xeon).", "HSE06 single points on r²SCAN's structures, in the DFT code (44 atoms): 587 s on 16 vCPUs (AMD EPYC).", "PBEsol search for the perfect crystal's volume, in the DFT code (4 atoms): 4 s on 8 vCPUs (AMD EPYC).", "PBEsol single points on r²SCAN's structures, in the DFT code (44 atoms): 117 s on 16 vCPUs (Intel Xeon 6975P-C).", "LDA search for the perfect crystal's volume, in the DFT code (4 atoms): 4 s on 8 vCPUs (AMD EPYC).", "LDA single points on r²SCAN's structures, in the DFT code (44 atoms): 173 s on 16 vCPUs (Intel Xeon Platinum 8488C).", "TASK single points on r²SCAN's structures, in the DFT code (44 atoms): 184 s on 16 vCPUs (Intel Xeon)."]}